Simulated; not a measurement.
{"formula": "NbCoSi", "space_group": "Pnma", "property": "plasma frequency and Fermi velocity", "method": {"name": "r²SCAN", "program": "The DFT code and BoltzTraP2 26.3.1", "known_error": "In our tests on 28 metals, its plasma frequencies missed the measured ones by 13% in the median and were mostly too high, most of all in the magnets Fe and FeSn, at 1.7 and 2.6 times the measured."}, "notes": ["BoltzTraP2 interpolated the bands from 570 irreducible k-points. The sums over the Fermi surface are at 300 K, without spin–orbit coupling. The plasma frequency is Drude's, unscreened. All electrons are taken to have one mean free path λ, which isn't calculated. Correlations that make electrons heavier are left out."], "structure": {"cell": {"a": 6.214, "b": 3.638, "c": 6.998}, "sites": [["Nb", "4c", 0.0192, 0.25, 0.1805], ["Co", "4c", 0.14, 0.25, 0.5633], ["Si", "4c", 0.276, 0.25, 0.8835]], "relaxed_in": "r²SCAN", "starting_structure": "a calculated one from the Materials Project"}, "values": {"plasma_frequency_eV": 1.6, "rms_fermi_velocity_1e5_m_per_s": 2.27, "resistivity_times_mean_free_path_1e-16_ohm_m2": 46.6, "lowest_plasma_frequency_eV": 1.28, "highest_plasma_frequency_eV": 1.83, "resistivity_times_mean_free_path_along_best_axis_1e-16_ohm_m2": 36.0, "resistivity_times_mean_free_path_along_worst_axis_1e-16_ohm_m2": 66.1}, "ground_state": {"method": "r²SCAN", "program": "dft", "energy_above_hull_meV_per_atom": 0, "magnetic_order": "none"}, "notes_on_the_results": {"notes": ["The plasma frequency is 1.83 eV along b, 1.62 along c and 1.28 along a, with a root mean square of 1.60.", "The resistivity times λ is 36.0 × 10⁻¹⁶ Ω m² along b, 46.6 along c and 66.1 along a, with a harmonic mean of 46.6."]}, "run_times": {"this_property": ["r²SCAN single point with band energies, 5 runs (12 atoms, 320 k-points): from 8 s (bands at 90 k-points) to 31 s (bands at 570 k-points) on 16 vCPUs (AMD EPYC), summing to 83 s.", "BoltzTraP2, band interpolation and Boltzmann transport, 3 runs (12 atoms, 7 bands): from 2 s (224 irreducible k-points) to 5 s (570 irreducible k-points) on 4 vCPUs (AMD EPYC), summing to 10 s.", "Together these used 23 vCPU-minutes."]}}